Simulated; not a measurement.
{"material": "amorphous SiO₂/largely crystalline HfO₂ with an oxide layer of 50% W and 50% Zr", "family": "dipole layers between amorphous silica and largely crystalline hafnia", "design": {"dopant": "W", "codopant": "Zr", "share": 50}, "added_cations_1e14_per_cm2": {"W": 3.63, "Zr": 3.63}, "method": "Learned potentials made this structure. NEP89 quenched the two films, and PET-MAD relaxed them, and then, with every mass set to 25 u, melted the middle of the stack at 5000 K, held it at 3200 K for 4.5 ps, cooled it to 1400 K in 9 ps and then to 100 K, and relaxed it. r²SCAN at 500 eV (PAW, Γ point, dipole correction) then relaxed it for up to 12 steps, towards 0.12 eV/Å. Atoms tagged 0 stayed where the potentials put them, and those tagged 2 moved as one body. The undoped stacks' and crystalline oxides' values were calculated beforehand in the DFT code, with the same PAW files. A threshold shift is the vacuum step of a blank, which is the same stack with a layer of HfO₂, less this stack's.", "check_against_measurements": "This method missed its check: for six elements, differences between mean shifts were 0.32 V off, where 0.25 was allowed and predicting no change gives 0.44. That supports a large change's direction, and not its size. The other quantities are unchecked. No measured shift was compared for W. No measured shift was compared for Zr.", "limits": "There is no silicon channel, gate metal or fixed charge, and the layer was put at the interface by hand. The potentials have no explicit long-range electrostatics. PET-MAD's energies favour large dipoles more than r²SCAN's do, so it probably exaggerates differences between layers. The slab's free faces can set its gap. The melt's height is fixed by an assumed volume for each oxide, which the added thickness mostly repeats.", "note": "This is one small glass. Its step scatters from glass to glass by 0.6 to 1.2 V, depending on the layer, so only the mean of many is a prediction. A state's shares are as the DFT code divides it among the atoms, and another division would give other shares.", "zero_of_the_shifts": "The blank only adds HfO₂ to HfO₂, which should shift nothing, yet its vacuum step lies 0.26 ± 0.05 V from that of the stack with no layer, for an unknown cause. So the zero of these shifts is unsure by about that much, and those from the blank were mostly more negative than the measured ones. This layer's mean shift is negative from the blank and positive from the stack with no layer, so the calculation doesn't show which way it moves a threshold.", "threshold_shift_of_all_cells_V": {"mean": -0.053, "standard_error": 0.065, "cells": 128, "mean_from_the_stack_with_no_layer": 0.211}, "r2SCAN": {"vacuum_step_hafnia_less_silica_eV": -0.777, "slab_gap_eV": 2.741, "highest_filled_state_shares": {"O": 0.95, "Si": 0.0, "Hf": 0.05, "Zr": 0.0, "W": 0.0}, "lowest_empty_state_shares": {"O": 0.37, "Si": 0.0, "Hf": 0.03, "Zr": 0.02, "W": 0.58}, "threshold_shift_V": -1.014, "largest_force_left_eV_per_angstrom": 0.08, "dopants": {"W": {"effective_coordination_number": 4.17, "oxygen_bond_angstrom": 1.817, "share_of_its_oxygens_on_Si": 0.06, "share_of_its_oxygens_on_Hf": 0.53}, "Zr": {"effective_coordination_number": 5.29, "oxygen_bond_angstrom": 2.084, "share_of_its_oxygens_on_Si": 0.05, "share_of_its_oxygens_on_Hf": 0.63}}, "Si_O_Si_bridges": 47, "oxygens_on_one_Si": 2, "O_O_bonds": 0}, "structure_from_the_learned_potentials": {"cell_angstrom": [10.5, 10.5, 30.0], "elements": "O O Si O Si O Si O O O O Si O Si O O Si O O O O O O Si O O O O Si O O O Si Si Si O O Si O O Si O Si O O Si Si O O Si O Si Si O Si Si O O O O O O O O O O O Si O O Si Si Hf O O Hf O Hf Hf O O O O O O Hf O Hf O O O O O Hf Hf O Hf Hf O O Hf Hf O O Hf Hf Hf O O Hf O Hf O O O O O O Hf Hf O O O Hf O Hf O O O O O O O O O O O O Hf O O O Hf Hf Zr O O O O O O O Zr O Zr O O O O O W O W O O Zr O O W O W O", "tags": "1110001100010010101011111100111101111010010011000101000010111001101101012222221122122222112122221221112112112121112222121212112111211111211211211111111111111111111111111111", "positions_angstrom": [[5.825, 5.421, 10.117], [3.31, 5.012, 10.31], [0.551, 6.299, 10.939], [10.055, 2.446, 9.02], [4.059, 4.326, 6.07], [10.076, 6.903, 7.862], [4.511, 5.821, 11.049], [7.957, 1.378, 12.417], [9.13, 8.247, 5.984], [6.52, 6.773, 7.825], [8.006, 0.011, 5.916], [4.357, 8.755, 10.665], [5.602, 4.932, 6.004], [1.937, 6.441, 5.762], [1.217, 7.285, 9.826], [5.473, 0.71, 6.653], [6.522, 5.487, 13.115], [7.048, 4.171, 8.057], [7.311, 6.618, 12.201], [9.766, 10.467, 7.768], [8.932, 0.377, 10.204], [5.757, 8.334, 10.04], [3.489, 9.426, 9.455], [3.003, 0.489, 9.368], [7.005, 3.026, 10.571], [9.783, 7.023, 11.619], [3.003, 5.303, 5.224], [2.064, 6.485, 7.388], [8.888, 0.178, 11.796], [7.05, 3.923, 12.99], [1.984, 3.224, 9.179], [4.974, 5.418, 12.546], [3.913, 1.186, 6.497], [8.302, 7.646, 11.428], [6.242, 3.951, 9.473], [4.516, 9.789, 11.921], [1.471, 6.21, 12.327], [9.46, 9.825, 6.278], [4.834, 3.227, 9.179], [7.665, 1.368, 8.11], [1.809, 9.397, 6.02], [8.096, 7.667, 9.808], [6.841, 5.403, 7.002], [6.835, 9.361, 8.029], [8.312, 9.168, 12.052], [0.574, 3.299, 9.964], [6.793, 7.977, 8.884], [0.389, 10.054, 5.494], [3.007, 0.001, 5.787], [4.17, 0.895, 11.923], [3.948, 2.685, 5.778], [3.402, 3.974, 9.05], [1.074, 7.456, 8.223], [0.328, 6.162, 5.457], [9.141, 1.09, 8.784], [9.542, 6.713, 6.335], [2.631, 1.047, 12.528], [3.537, 4.511, 7.551], [4.011, 1.268, 10.364], [5.363, 1.85, 12.478], [0.193, 4.855, 10.286], [3.166, 1.264, 7.942], [1.465, 8.93, 7.583], [0.724, 2.605, 11.426], [3.856, 7.31, 11.172], [2.218, 7.992, 5.258], [10.457, 0.293, 12.324], [6.834, 2.542, 12.137], [8.254, 5.712, 6.222], [1.552, 0.505, 10.136], [6.946, 0.243, 7.159], [1.232, 1.077, 11.653], [9.855, 8.715, 24.338], [2.851, 2.218, 22.77], [8.1, 4.622, 24.765], [8.104, 0.808, 23.25], [9.849, 2.22, 22.767], [4.602, 0.808, 23.253], [3.081, 7.421, 20.598], [5.04, 0.133, 17.161], [2.851, 7.466, 22.753], [1.103, 9.86, 24.77], [8.146, 1.078, 21.03], [8.106, 9.864, 24.771], [9.853, 4.939, 22.95], [6.354, 8.717, 24.342], [6.352, 10.193, 22.961], [1.104, 6.054, 23.233], [6.41, 10.114, 19.759], [5.267, 3.745, 20.676], [4.6, 9.864, 24.776], [6.264, 7.32, 19.233], [9.858, 7.466, 22.75], [2.853, 3.471, 24.351], [6.352, 3.475, 24.346], [8.101, 2.178, 24.722], [2.598, 1.984, 20.6], [9.851, 3.472, 24.349], [9.854, 10.193, 22.954], [9.858, 9.304, 18.041], [1.192, 4.9, 19.389], [6.458, 5.2, 20.192], [4.604, 2.176, 24.726], [4.476, 1.179, 21.133], [6.532, 8.311, 20.895], [1.103, 0.807, 23.249], [9.662, 2.587, 20.625], [1.162, 6.193, 21.128], [1.103, 7.418, 24.709], [9.964, 7.436, 20.619], [1.103, 4.616, 24.766], [9.21, 2.392, 17.328], [4.519, 8.813, 20.541], [8.761, 3.957, 16.299], [6.353, 4.94, 22.945], [8.106, 7.424, 24.704], [6.348, 2.219, 22.766], [2.855, 4.936, 22.952], [1.417, 9.403, 18.407], [8.104, 6.057, 23.231], [3.187, 8.349, 18.483], [4.604, 4.62, 24.767], [7.967, 6.392, 21.115], [2.852, 8.715, 24.341], [1.349, 5.337, 17.279], [5.174, 8.96, 18.406], [1.098, 2.173, 24.723], [4.782, 6.289, 21.159], [8.619, 8.443, 15.218], [1.156, 8.576, 20.24], [6.355, 7.469, 22.752], [1.087, 0.952, 21.182], [2.506, 0.639, 18.868], [8.152, 6.592, 17.158], [6.494, 10.311, 14.86], [1.021, 3.495, 20.861], [4.606, 7.423, 24.704], [6.414, 4.521, 18.194], [6.225, 2.022, 20.495], [2.853, 10.191, 22.957], [4.124, 4.795, 16.819], [1.37, 0.179, 16.688], [4.603, 6.055, 23.232], [8.389, 10.354, 19.122], [9.76, 5.456, 17.057], [0.752, 8.569, 14.196], [5.029, 7.65, 16.796], [4.862, 2.424, 18.644], [6.194, 2.418, 16.086], [7.184, 9.409, 17.41], [8.819, 0.66, 16.185], [2.691, 6.6, 14.938], [10.076, 9.4, 15.962], [6.58, 6.051, 14.614], [6.973, 7.479, 15.975], [1.248, 8.037, 16.855], [10.451, 5.978, 14.942], [8.534, 8.886, 20.539], [7.448, 1.552, 18.235], [9.905, 1.287, 19.06], [6.65, 0.515, 16.412], [10.153, 6.307, 19.034], [1.189, 6.859, 14.062], [7.84, 3.591, 20.52], [2.242, 3.081, 18.752], [2.922, 6.65, 17.134], [0.657, 2.601, 16.591], [2.939, 5.976, 19.158], [5.249, 3.487, 17.295], [9.932, 3.835, 18.69], [2.098, 1.83, 17.328], [3.485, 2.268, 16.375]]}, "structure_after_r2SCAN": {"cell_angstrom": [10.5, 10.5, 30.0], "elements": "O O Si O Si O Si O O O O Si O Si O O Si O O O O O O Si O O O O Si O O O Si Si Si O O Si O O Si O Si O O Si Si O O Si O Si Si O Si Si O O O O O O O O O O O Si O O Si Si Hf O O Hf O Hf Hf O O O O O O Hf O Hf O O O O O Hf Hf O Hf Hf O O Hf Hf O O Hf Hf Hf O O Hf O Hf O O O O O O Hf Hf O O O Hf O Hf O O O O O O O O O O O O Hf O O O Hf Hf Zr O O O O O O O Zr O Zr O O O O O W O W O O Zr O O W O W O", "tags": "1110001100010010101011111100111101111010010011000101000010111001101101012222221122122222112122221221112112112121112222121212112111211111211211211111111111111111111111111111", "positions_angstrom": [[5.837, 5.351, 10.095], [3.332, 4.943, 10.3], [0.568, 6.242, 10.886], [10.055, 2.446, 9.02], [4.059, 4.326, 6.07], [10.076, 6.903, 7.862], [4.53, 5.763, 11.026], [7.956, 1.282, 12.383], [9.13, 8.247, 5.984], [6.52, 6.773, 7.825], [8.006, 0.011, 5.916], [4.349, 8.716, 10.648], [5.602, 4.932, 6.004], [1.937, 6.441, 5.762], [1.237, 7.274, 9.817], [5.473, 0.71, 6.653], [6.575, 5.37, 13.026], [7.048, 4.171, 8.057], [7.332, 6.548, 12.148], [9.766, 10.467, 7.768], [8.949, 0.341, 10.181], [5.766, 8.333, 10.041], [3.491, 9.402, 9.436], [3.002, 0.466, 9.361], [6.988, 2.898, 10.495], [9.812, 6.946, 11.586], [3.003, 5.303, 5.224], [2.064, 6.485, 7.388], [8.911, 0.109, 11.768], [7.104, 3.824, 12.86], [1.996, 3.18, 9.157], [5.01, 5.349, 12.509], [3.913, 1.186, 6.497], [8.336, 7.58, 11.406], [6.24, 3.884, 9.446], [4.475, 9.741, 11.908], [1.548, 6.019, 12.2], [9.46, 9.825, 6.278], [4.837, 3.163, 9.12], [7.665, 1.368, 8.11], [1.809, 9.397, 6.02], [8.102, 7.645, 9.79], [6.841, 5.403, 7.002], [6.835, 9.361, 8.029], [8.361, 9.099, 12.023], [0.592, 3.275, 9.947], [6.793, 7.977, 8.884], [0.389, 10.054, 5.494], [3.007, 0.001, 5.787], [4.155, 0.849, 11.92], [3.948, 2.685, 5.778], [3.412, 3.925, 9.033], [1.074, 7.456, 8.223], [0.328, 6.162, 5.457], [9.141, 1.09, 8.784], [9.542, 6.713, 6.335], [2.624, 1.024, 12.524], [3.537, 4.511, 7.551], [4.004, 1.239, 10.363], [5.371, 1.782, 12.454], [0.191, 4.83, 10.19], [3.166, 1.264, 7.942], [1.465, 8.93, 7.583], [0.74, 2.59, 11.412], [3.878, 7.253, 11.132], [2.218, 7.992, 5.258], [10.469, 0.255, 12.304], [6.844, 2.435, 12.068], [8.254, 5.712, 6.222], [1.551, 0.485, 10.124], [6.946, 0.243, 7.159], [1.233, 1.055, 11.644], [10.212, 8.124, 24.057], [3.208, 1.627, 22.488], [8.457, 4.031, 24.484], [8.461, 0.216, 22.968], [10.207, 1.629, 22.485], [4.959, 0.216, 22.972], [3.394, 6.855, 20.33], [5.323, -0.359, 16.968], [3.209, 6.874, 22.472], [1.46, 9.268, 24.489], [8.51, 0.512, 20.769], [8.463, 9.273, 24.489], [10.211, 4.347, 22.669], [6.711, 8.125, 24.061], [6.709, 9.601, 22.679], [1.462, 5.462, 22.952], [6.73, 9.59, 19.554], [5.616, 3.165, 20.387], [4.957, 9.272, 24.494], [6.599, 6.835, 18.951], [10.215, 6.875, 22.469], [3.211, 2.88, 24.07], [6.71, 2.883, 24.065], [8.458, 1.587, 24.441], [2.948, 1.413, 20.301], [10.209, 2.881, 24.067], [10.212, 9.601, 22.673], [10.155, 8.782, 17.785], [1.538, 4.345, 19.111], [6.79, 4.638, 19.938], [4.962, 1.585, 24.445], [4.821, 0.616, 20.84], [6.872, 7.759, 20.639], [1.46, 0.216, 22.967], [10.011, 2.037, 20.369], [1.513, 5.627, 20.852], [1.46, 6.826, 24.427], [10.297, 6.88, 20.354], [1.461, 4.025, 24.485], [9.458, 1.922, 17.105], [4.841, 8.254, 20.312], [9.054, 3.473, 16.048], [6.71, 4.348, 22.664], [8.463, 6.832, 24.423], [6.706, 1.627, 22.484], [3.212, 4.345, 22.671], [1.72, 8.868, 18.146], [8.461, 5.465, 22.95], [3.459, 7.808, 18.283], [4.962, 4.029, 24.485], [8.314, 5.825, 20.833], [3.21, 8.123, 24.059], [1.681, 4.801, 17.012], [5.422, 8.486, 18.226], [1.456, 1.582, 24.442], [5.136, 5.723, 20.868], [8.878, 7.96, 15.028], [1.46, 8.026, 19.978], [6.712, 6.878, 22.471], [1.458, 0.371, 20.894], [2.827, 0.097, 18.556], [8.494, 6.067, 17.017], [6.694, 9.785, 14.651], [1.369, 2.929, 20.587], [4.964, 6.832, 24.423], [6.691, 3.992, 17.939], [6.581, 1.445, 20.215], [3.21, 9.6, 22.676], [4.412, 4.291, 16.52], [1.653, -0.37, 16.426], [4.961, 5.464, 22.95], [8.707, 9.821, 18.891], [10.094, 4.958, 16.811], [1.024, 8.288, 14.039], [5.273, 7.185, 16.63], [5.079, 1.946, 18.347], [6.492, 1.897, 15.82], [7.466, 8.929, 17.208], [9.02, 0.186, 15.95], [3.0, 6.192, 14.694], [10.31, 8.979, 15.729], [6.71, 5.772, 14.551], [7.281, 7.055, 15.951], [1.556, 7.494, 16.59], [10.695, 5.627, 14.778], [8.87, 8.329, 20.267], [7.711, 1.05, 18.05], [10.216, 0.756, 18.786], [6.907, 0.026, 16.175], [10.519, 5.766, 18.774], [1.439, 6.564, 13.97], [8.193, 3.036, 20.257], [2.532, 2.524, 18.447], [3.247, 6.144, 16.881], [0.902, 2.043, 16.314], [3.283, 5.414, 18.894], [5.525, 2.991, 17.016], [10.249, 3.31, 18.432], [2.372, 1.304, 17.02], [3.73, 1.752, 16.023]]}, "run_times": ["melt and quench of 2 cells with the learned potential PET-MAD, 64 runs (172 atoms): 2,809 to 6,011 s each on 4 vCPUs (AMD EPYC, Intel Xeon).", "r²SCAN relaxation, 128 runs (172 atoms): 131 to 934 s each on 16 vCPUs (AMD EPYC, Intel Xeon).", "HSE06 single point, 4 runs (172 atoms): 763 to 1,164 s each on 16 vCPUs (Intel Xeon)."]}